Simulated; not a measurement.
{"formula": "Sr2MnSn2O8", "space_group": "C2/m", "property": "dielectric response", "method": {"name": "r²SCAN+U (U = 1.7 eV on Mn) finite displacements for the vibrations and the Born charges, by forces and Berry phases, and HSE06 perturbation theory for the electronic permittivity, at 0 K, in its magnetic order and averaged over that order's domains", "program": "dft", "known_error": "In our tests of this method on magnetic insulators in which HSE06 gave a value, most of them with a U, the electronic permittivity was typically 5% from the measured one (12 crystals, whose mean errors reached 10%), and the static one typically 7% (15, many measured at room temperature, whose mean errors reached 21%)."}, "notes": ["Perturbation theory here doesn't take r²SCAN with spin, so the electronic permittivity is HSE06's, on the same structure.", "The indices and the reflectance, at normal incidence, hold well below the gap and above the vibrations, and the polarisability is by Clausius and Mossotti's relation. A single permittivity is a mean over directions, and the single index and the reflectance follow from the mean electronic permittivity. The principal indices are listed lowest first, and the birefringence is their spread.", "Tensors have x along a and y in the plane of a and b, and a Born tensor is that of the atom at its site's listed position, with a row for each direction of the field. An element's sites are numbered in the structure's order.", "The listed frequencies are harmonic, at Γ and transverse, with each degenerate set given once. Stability away from Γ wasn't calculated.", "The values leave out spin–orbit coupling.", "The remaining notes are on the crystal's structure and ground state.", "In our tests on oxides, the gap in r²SCAN with a U missed measured ones by 0.5 eV on average, and was about as often too wide as too narrow.", "r²SCAN+U can choose the wrong magnetic order, or give one to a crystal that really has none."], "structure": {"cell": {"a": 11.774, "b": 6.432, "c": 5.103, "beta": 109.74}, "sites": [["Sr", "4i", 0.2796, 0, 0.8483], ["Mn", "2a", 0, 0, 0], ["Sn", "4h", 0, 0.2589, 0.5], ["O", "4i", 0.094, 0, 0.3918], ["O", "4i", 0.3873, 0, 0.5127], ["O", "8j", 0.0976, 0.2068, 0.9085]], "relaxed_in": "r²SCAN+U (U = 1.7 eV on Mn)", "starting_structure": "a calculated one from the Open Quantum Materials Database"}, "values": {"static_permittivity": 10.2, "electronic_permittivity": 3.79, "ionic_permittivity": 6.44, "refractive_index": 1.95, "principal_refractive_indices": [1.808, 1.989, 2.035], "birefringence": 0.227, "reflectance_below_the_gap": 0.103, "electronic_polarisability_Å3_per_formula_unit": 20.9, "static_permittivity_tensor": [[9.0, 0, -1.79], [0, 9.99, 0], [-1.79, 0, 11.7]], "electronic_permittivity_tensor": [[3.41, 0, -0.32], [0, 3.96, 0], [-0.32, 0, 4.0]], "born_charges_e": [{"site": "Sr", "mean": 2.62, "tensor": [[3.15, 0, 0.27], [0, 2.33, 0], [0.27, 0, 2.36]]}, {"site": "Mn", "mean": 3.63, "tensor": [[3.13, 0, -1.16], [0, 3.52, 0], [-1.38, 0, 4.23]]}, {"site": "Sn", "mean": 3.72, "tensor": [[2.37, 0, -0.6], [0, 4.67, 0], [-0.45, 0, 4.13]]}, {"site": "O1", "mean": -2.02, "tensor": [[-1.32, 0, 0.12], [0, -1.7, 0], [0, 0, -3.05]]}, {"site": "O2", "mean": -2.06, "tensor": [[-1.89, 0, 0.43], [0, -2.67, 0], [0.2, 0, -1.62]]}, {"site": "O3", "mean": -2.04, "tensor": [[-1.94, -0.72, 0.18], [-0.79, -2.2, 0.29], [0.34, 0.35, -1.97]]}], "infrared_active_frequencies_cm-1": [127, 140, 169, 198, 244, 279, 313, 336, 380, 424, 430, 441, 503, 527, 537, 547, 581, 594], "permittivity_that_each_adds": [0.05, 0.42, 0.54, 0.86, 0.63, 0.51, 0.61, 0.01, 0.3, 0.31, 0.01, 1.22, 0.16, 0.28, 0.08, 0.35, 0.0, 0.07], "other_optical_frequencies_cm-1": [113, 133, 144, 158, 196, 234, 243, 283, 346, 388, 423, 459, 501, 518, 560, 563, 608, 628], "highest_polar_longitudinal_frequency_cm-1": 671}, "ground_state": {"method": "r²SCAN+U", "program": "dft", "energy_above_hull_meV_per_atom": 26, "magnetic_order": "antiferromagnetic"}, "notes_on_the_results": {"notes": ["Of the 6.44 that the ions add to the mean permittivity, 1.22 comes from the vibration at 441 cm⁻¹ (kinetic energy 71% O and 20% Mn), 0.86 from that at 198 cm⁻¹ (40% Mn, 31% O and 24% Sr) and 0.63 from that at 244 cm⁻¹ (43% Mn, 32% O, 14% Sn and 10% Sr). The lowest vibration that adds 0.1 or more is at 140 cm⁻¹ (69% Sr and 20% Sn), and adds 0.42. The polar vibrations' mean frequency, weighted by what each adds and taken over inverse squares, is 253 cm⁻¹.", "The lowest optical vibration's kinetic energy is 58% Sn and 33% Sr, and the highest one's 99% O.", "The structure's symmetry forbids piezoelectricity.", "For comparison, the crystal was relaxed again and calculated wholly in PBEsol, with a U of 3.9 eV on Mn. Its volume there is 0.6% smaller. Its gap on the k-mesh is then 2.39 eV. That gives a mean electronic permittivity of 4.35 and a static one of 10.9, with the lowest vibration at 110 cm⁻¹. That relaxation, and any run in PBEsol with phonons or Berry phases, count in this record's times, but not in its values."]}, "run_times": {"this_property": ["r²SCAN+U finite-difference Γ-point phonons with their ground state (26 atoms, 48 k-points, spin-polarised): 19 min on 16 vCPUs (Intel Xeon).", "r²SCAN+U single point with Berry-phase polarisation, 40 runs (26 atoms, 80 k-points, spin-polarised): 23 s to 2.4 min each on 16 vCPUs (Intel Xeon), summing to 42 min.", "HSE06 single point (26 atoms, 12 k-points, spin-polarised): 52 s on 16 vCPUs (Intel Xeon).", "HSE06 DFPT permittivity and Born charges with their ground state (26 atoms, 12 k-points, further k-points of its own for the field's response, spin-polarised): 9.3 min on 32 vCPUs (Intel Xeon).", "PBEsol+U single point, 2 runs (26 atoms, spin-polarised): 9 s (30 k-points) and 23 s (120 k-points) on 16 vCPUs (AMD EPYC).", "PBEsol+U relaxation (26 atoms, 30 k-points, spin-polarised, 6 steps): 21 s on 16 vCPUs (AMD EPYC).", "PBEsol+U single point with band energies, 2 runs (26 atoms, 120 k-points, spin-polarised): 36 s (bands at 52 k-points) and 48 s (bands at 106 k-points) on 16 vCPUs (AMD EPYC).", "PBEsol+U DFPT Γ-point phonons, permittivity and Born charges with their ground state (26 atoms, 48 k-points, further k-points of its own for the field's response, spin-polarised): 3.9 min on 16 vCPUs (Intel Xeon).", "Together these used 23 vCPU-hours."]}}